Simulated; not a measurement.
{"formula": "RbBS3", "space_group": "P2_1/c", "property": "point defect", "of": {"defect": "F on S's site", "site": ["S", "4e", 0.0557, 0.6962, 0.8731]}, "method": {"name": "HSE06 supercell at one k-point, with the atoms held where r²SCAN left them after a search in PBEsol, and corrected for its size", "program": "VASP 6.6.1, with our DFT code for the band gap and the permittivities, and pydefect 0.10.1 for the correction"}, "notes": ["Only the nearest neighbours are listed, so longer bonds may be left out.", "The remaining notes are on the crystal's structure and ground state.", "The gap in r²SCAN is typically 20 to 30% too narrow, by our tests."], "caution": "Some of these results are doubtful; see the notes after them.", "structure": {"cell": {"a": 7.128, "b": 11.925, "c": 5.83, "beta": 105.04}, "sites": [["Rb", "4e", 0.2412, 0.0802, 0.2976], ["B", "4e", 0.2084, 0.7317, 0.1839], ["S", "4e", 0.0557, 0.6962, 0.8731], ["S", "4e", 0.31, 0.5972, 0.348], ["S", "4e", 0.4337, 0.6772, 0.6689]], "relaxed_in": "r²SCAN", "starting_structure": "a measured one from the Crystallography Open Database"}, "values": {"host_band_gap_eV": 3.47, "stable_charges": [1, -1], "transition_levels": [{"charges": "+1/-1", "above_valence_band_eV": 1.35, "below_conduction_band_eV": 2.12}]}, "ground_state": {"method": "r²SCAN", "program": "our DFT code", "energy_above_hull_meV_per_atom": 0, "magnetic_order": "none"}, "notes_on_the_results": {"notes": ["Charges from +1 to −1 were calculated, in a supercell of 60 atoms whose images lie 10.3 Å apart. There, at one mean-value k-point, away from Γ, VASP relaxed 13 defect structures with PBEsol, and then, with r²SCAN, the best at each charge that the defect held. A relaxation stops, often at its first step in the second functional, once it is predicted to gain under 4 meV more in the first or 8 meV in the second, and that gain is counted. One that runs out of steps may have up to 50 meV left. The size correction (after Kumagai and Oba) uses a static permittivity of 5.9 to 9.0 by axis. Of three sites it is on the one that is lowest at a charge of +1, by 0.44 and 0.58 eV in PBEsol. Its other charges were started only there, and on another site its levels may differ.", "VASP then ran HSE06 on three of the defect's structures and on the perfect cell, with the atoms held. Those are the states that were stable in r²SCAN or might become so, and the hybrid hasn't tested any other charge. The valence-band top is the perfect cell's highest level, moved by r²SCAN's step from its k-point to the true top, and the gap of 3.5 eV is HSE06's by our DFT code.", "As the Fermi level rises through the gap, the defect's charge goes from +1 to −1. (+1/−1) lies 1.35 eV above the valence-band top and 2.12 eV below the conduction-band bottom. It takes more than one electron at once (negative U), and there the charge 0 lies 0.12 eV higher.", "Counting from the valence-band top, the study from r²SCAN's energies, in the same gap, has (+1/−1) at 1.32 eV.", "At a charge of +1, it has 1 B at 1.41 Å, where S had 2 B at 1.90 to 1.94 Å (of which 1 B is now 2.89 Å away), and lies 0.6 Å off the site. At a charge of −1, it has 1 B at 1.42 Å, where S had 2 B at 1.90 to 1.94 Å (of which 1 B is now 3.51 Å away), and lies 0.8 Å off the site, and one B atom has moved 0.9 Å away from the defect's site.", "HSE06 often makes so wide a gap too narrow, by a few tenths of an eV or, in the widest, by over 2 eV, so levels may lie further from one edge or both than is given, and one just inside the true gap may be missed."], "on_the_method": {"known_error": "Twenty donors' levels were 0.13 eV from measured ones on average, but the eight deeper than 0.1 eV were 0.3 off and the worst 1.2."}}, "run_times": {"this_property": ["Our DFT code, r²SCAN single point (20 atoms, 24 k-points): 10 s on 4 vCPUs (Intel Xeon).", "Our DFT code, HSE06 single point with band energies (20 atoms, 24 k-points, bands at 4 k-points): 93 s on 32 vCPUs (AMD EPYC).", "Our DFT code, r²SCAN single point with band energies (20 atoms, 40 k-points, bands at 4 k-points): 23 s on 4 vCPUs (AMD EPYC).", "Our DFT code, r²SCAN DFPT Γ-point phonons, permittivity and Born charges with their ground state (20 atoms, 40 k-points, further k-points of its own for the field's response): 43 s on 16 vCPUs (AMD EPYC).", "pydefect, finite-size charge corrections, 14 runs: 2 to 4 s each on 4 vCPUs, summing to 36 s.", "Its runs, timed or not, include those on the perfect crystal, and the semilocal search for the defect's structures."]}}